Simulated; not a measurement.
{"formula": "Ni2CuGa2", "space_group": "P4/mbm", "property": "plasma frequency and Fermi velocity", "method": {"name": "r²SCAN", "program": "The DFT code and BoltzTraP2 26.3.1", "known_error": "In our tests on 28 metals, its plasma frequencies missed the measured ones by 13% in the median and were mostly too high, most of all in the magnets Fe and FeSn, at 1.7 and 2.6 times the measured."}, "notes": ["BoltzTraP2 interpolated the bands from 417 irreducible k-points. The sums over the Fermi surface are at 300 K, without spin–orbit coupling. The plasma frequency is Drude's, unscreened. All electrons are taken to have one mean free path λ, which isn't calculated. Correlations that make electrons heavier are left out."], "values": {"plasma_frequency_eV": 4.97, "rms_fermi_velocity_1e5_m_per_s": 5.27, "resistivity_times_mean_free_path_1e-16_ohm_m2": 11.6, "lowest_plasma_frequency_eV": 4.67, "highest_plasma_frequency_eV": 5.51, "resistivity_times_mean_free_path_along_best_axis_1e-16_ohm_m2": 8.27, "resistivity_times_mean_free_path_along_worst_axis_1e-16_ohm_m2": 14.5}, "structure": {"cell": {"a": 6.753, "c": 2.724}, "sites": [["Ni", "4g", 0.1473, 0.6473, 0], ["Cu", "2b", 0, 0, 0.5], ["Ga", "4h", 0.3501, 0.8501, 0.5]], "relaxed_in": "r²SCAN", "starting_structure": "a calculated one from the Alexandria database"}, "ground_state": {"method": "r²SCAN", "program": "dft", "energy_above_hull_meV_per_atom": 100, "magnetic_order": "none"}, "notes_on_the_results": {"notes": ["The plasma frequency is 4.67 eV in the ab plane and 5.51 along c, with a root mean square of 4.97. On their own k-mesh, these sums have 0.42 states per eV and atom at the Fermi level.", "The resistivity times λ is 14.5 × 10⁻¹⁶ Ω m² in the ab plane and 8.27 along c, with a harmonic mean of 11.6."]}, "run_times": {"this_property": ["r²SCAN single point with band energies (10 atoms, 350 k-points, bands at 72 k-points): 28 s on 4 vCPUs (Intel Xeon).", "r²SCAN single point with band energies, 4 runs (10 atoms, 350 k-points): from 12 s (bands at 170 k-points) to 36 s (bands at 320 k-points) on 16 vCPUs (Intel Xeon), summing to 75 s.", "BoltzTraP2, band interpolation and Boltzmann transport, 3 runs (10 atoms, 5 bands): from 7 s (170 irreducible k-points) to 8 s (72 irreducible k-points) on 4 vCPUs (Intel Xeon), summing to 22 s.", "Together these used 23 vCPU-minutes."]}}